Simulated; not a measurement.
{"material": "P4₂/mnm MoO₂(100) on P6₃/mcm Ti₅Si₃(0001)", "family": "joints between two conductors", "design": {"substrate": "Ti5Si3", "film": "MoO2 P4_2/mnm", "fit": 1}, "method": "One abrupt interface between two stoichiometric slabs in vacuum, at 0 K, with the film strained to the substrate. Indices are on the axes of each space group's standard setting. Each crystal was relaxed beforehand in r²SCAN+rVV10 in VASP. The learned potential PET-MAD ranked its faces and endings, and with D3 chose the arrangement, and but for magnetic metals and some other magnets set the film's thinning and inner displacements and each slab's far face, which DFT holds as they are. r²SCAN+rVV10 in our DFT code (PAW, 480 eV, dipole correction) relaxed up to 6 Å on each side of the interface, and the same atoms of each slab alone, for up to three pairs of endings. The values are those of the pair with the highest work of separation less the cost of its two cuts, which is the potential's less what the bare slabs gain in DFT.", "check_against_measurements": {"summary": "The works were compared with published values for 30 pairs. The 6 pairs of solid elements, whose values rest on estimated surface energies, were 0.27 J/m² off (root mean square), but the 24 of a metal on a carbide, nitride or boride, mostly measured as liquid drops and then raised by 28% (the median by which the solid metals' calculated surface energies exceed their liquids' measured surface tensions), were 1.3 J/m² too high on average, and their differences hardly beat predicting none (1.15 against 1.26 J/m²). The work functions of 41 faces, nearly all of elements, were 0.31 eV off, and 0.11 eV too low on average. Works between other compounds, and the distance, are unchecked. About a fifth of the library was added after this comparison: most of its magnets, ordered alloys and semimetals, every crystal of over 24 atoms, and those with Pr, Nd or a noble gas.", "properties": {"work of separation": {"bar": "missed, with an error in a change of 1.18 J/m², against a bar of 0.45 and 1.44 for predicting no change", "least_change_taken_as_resolved": "1.45 J/m²"}, "contact potential": {"bar": "missed, with an error in a change of 0.41 eV, against a bar of 0.30 and 0.82 for predicting no change", "least_change_taken_as_resolved": "0.45 eV"}}}, "warnings": ["MoO₂ is taken to have no magnetic order, and so has no spin here, whether or not r²SCAN would give it a moment.", "Nothing tests how far the two crystals would react in time, or whether this interface could be grown. Other faces, endings or oxygen contents can give very different values."], "caution": "Some of these results are doubtful; see the notes after them.", "substrate": {"formula": "Ti5Si3", "space_group": "P6_3/mcm", "lattice_lengths_A": [7.44, 7.44, 5.104], "face": "(0001)", "cells_in_the_ending": 1, "outer_planes_before_relaxing": "Ti₂, Ti₃Si₃ at 1.3 Å, Ti₂ at 2.6 Å", "on_the_relaxed_bare_face": "each element's outermost atom lies at a depth of 0.0 Å for Ti and 1.1 Å for Si", "bare_work_function_eV": 2.91}, "film": {"formula": "MoO2", "space_group": "P4_2/mnm", "lattice_lengths_A": [4.912, 4.912, 2.706], "face": "(100)", "cells_in_the_ending": 1, "outer_planes_before_relaxing": "O, Mo at 1.1 Å, O at 2.1 Å, O at 2.5 Å", "on_the_relaxed_bare_face": "each element's outermost atom lies at a depth of 0.0 Å for O and 1.2 Å for Mo", "note": "The lattice lengths are the unstrained crystal's, and the bare levels the strained film's.", "bare_work_function_eV": 5.44}, "fit": "7 cells of MoO₂(100) on 2 of Ti₅Si₃(0001), with [012] along [11-20], in 95.9 Å² and 185 atoms; the film is strained by +3.9% and −0.8% in the plane and −1.6% along its normal", "values": {"work_of_separation_J_per_m2": 3.51, "shortest_distance_across_A": 1.9, "contact_potential_eV": 2.53}, "standard_errors": {}, "definitions": {"work_of_separation_J_per_m2": "The energy to part the interface into two relaxed slabs, with the film still strained.", "shortest_distance_across_A": "The shortest distance between an atom of the substrate and one of the film.", "contact_potential_eV": "The film's work function less the substrate's, on the bare faces that join."}, "search": ["the learned potential PET-MAD, with D3's dispersion, relaxed 64 placings of 3 pairs of endings, and has a work of separation of 3.46 J/m² for this one", "Ti₅Si₃ ends, before relaxing and in one cell of its face, in Ti₂, Ti₃Si₃ at 1.3 Å, Ti₂ at 2.6 Å", "MoO₂ ends, before relaxing and in one cell of its face, in O, Mo at 1.1 Å, O at 2.1 Å, O at 2.5 Å"], "other_endings": ["in the same DFT with Ti₅Si₃ ending in Ti, Ti₃Si₃ at 1.3 Å, Ti₂ at 2.6 Å (the cut goes through a plane of Ti₂, and leaves it partly filled, with Ti), which ranks 0.70 J/m² behind: contact potential +2.19 eV and work of separation 2.85 J/m², with a bare work function of 3.25 eV for Ti₅Si₃ and O–Si nearest across (its joined cell's furthest atom, of Ti, moved 0.93 Å)", "in the same DFT with Ti₅Si₃ ending in Ti₃Si₃, Ti₂ at 1.3 Å, Ti₃Si₃ at 2.6 Å, which ranks 1.19 J/m² behind: contact potential +1.02 eV and work of separation 2.30 J/m², with a bare work function of 4.42 eV for Ti₅Si₃ and O–Si nearest across (its joined cell's furthest atom, of O, moved 0.79 Å)"], "bonding": "shortest distance across 1.90 Å (O–Ti, the film's atom first); contacts within 1.17 times their covalent radii and 0.7 Å of both atoms' shortest: O–Ti 20.9 per nm² at 1.90–2.23 Å, Mo–Ti 6.3 per nm² at 2.45–2.73 Å, Mo–Si 4.2 per nm² at 2.57–2.88 Å", "structure": {"cell_A": [[7.44, 0.0, 0.0], [0.0, 12.886, 0.0], [0.0, 0.0, 38.4]], "symbols": "Ti Ti Ti Si Si Si Ti Ti Ti Ti Ti Si Si Si Ti Ti Ti Ti Ti Si Si Si Ti Ti Ti Ti Ti Si Si Si Ti Ti Ti Ti Ti Si Si Si Ti Ti Ti Ti Ti Si Si Si Ti Ti Ti Ti Ti Si Si Si Ti Ti Ti Ti Ti Si Si Si Ti Ti Ti Ti Ti Si Si Si Ti Ti Ti Ti Ti Si Si Si Ti Ti O Mo O O Mo O O Mo O O Mo O O Mo O O Mo O O Mo O O Mo O O Mo O O Mo O O Mo O O Mo O O Mo O O Mo O O Mo O O Mo O O Mo O O Mo O O Mo O O Mo O O Mo O O Mo O O Mo O O Mo O O Mo O O Mo O O Mo O O Mo O O Mo O O Mo O O Mo O O Mo O O Mo O O Mo O O Mo O", "substrate_atoms": 80, "positions_from_the_learned_potential_A": [[4.63, 4.87, 7.47], [1.91, 6.45, 7.47], [0.91, 1.57, 7.47], [5.99, 2.51, 7.37], [6.62, 6.44, 7.37], [2.27, 3.94, 7.37], [7.44, 4.3, 8.43], [3.72, 2.15, 8.43], [6.52, 1.6, 9.89], [5.57, 6.44, 9.89], [2.8, 4.84, 9.89], [5.19, 3.9, 9.85], [4.51, 0.0, 9.85], [1.47, 2.54, 9.85], [3.72, 2.15, 11.12], [7.44, 4.29, 11.12], [4.65, 4.83, 12.4], [1.86, 6.44, 12.4], [0.93, 1.61, 12.4], [5.98, 2.53, 12.4], [6.64, 6.44, 12.4], [2.26, 3.92, 12.4], [7.42, 4.29, 13.65], [3.72, 2.14, 13.69], [6.51, 1.61, 15.04], [5.5, 6.45, 14.87], [2.78, 4.86, 14.92], [5.15, 3.91, 14.95], [4.54, 0.0, 14.97], [1.48, 2.54, 14.97], [3.75, 2.11, 16.27], [7.39, 4.27, 16.14], [4.53, 4.87, 17.56], [1.82, 6.44, 17.49], [0.88, 1.57, 17.43], [5.93, 2.68, 17.57], [6.63, 6.38, 17.18], [2.17, 3.79, 17.21], [0.05, 4.29, 18.8], [3.2, 2.01, 19.49], [0.91, 11.32, 7.47], [5.63, 0.0, 7.47], [4.63, 8.02, 7.47], [2.27, 8.95, 7.37], [2.9, 0.0, 7.37], [5.99, 10.38, 7.37], [3.72, 10.74, 8.43], [0.0, 8.59, 8.43], [2.8, 8.04, 9.89], [1.85, 12.89, 9.89], [6.52, 11.29, 9.89], [1.47, 10.34, 9.85], [0.79, 6.44, 9.85], [5.19, 8.99, 9.85], [7.44, 8.59, 11.12], [3.72, 10.74, 11.12], [0.93, 11.28, 12.4], [5.58, 12.89, 12.4], [4.65, 8.05, 12.4], [2.26, 8.97, 12.4], [2.92, 12.89, 12.4], [5.98, 10.36, 12.4], [3.74, 10.75, 13.69], [7.43, 8.6, 13.67], [2.8, 7.99, 14.87], [1.89, 0.02, 14.97], [6.53, 11.29, 14.98], [1.49, 10.36, 14.94], [0.75, 6.44, 14.94], [5.17, 8.99, 14.97], [7.43, 8.64, 16.2], [3.75, 10.79, 16.28], [0.88, 11.48, 17.37], [5.62, 0.07, 17.6], [4.86, 8.05, 17.87], [2.31, 8.93, 17.16], [2.99, 0.03, 17.55], [5.96, 10.37, 17.52], [3.28, 10.44, 19.02], [0.41, 9.21, 18.86], [0.96, 1.21, 31.03], [1.9, 0.14, 29.74], [3.27, 3.88, 28.9], [2.79, 1.18, 28.5], [2.4, 2.88, 27.36], [4.16, 2.75, 26.39], [1.49, 1.83, 26.05], [1.88, 0.13, 24.98], [3.3, 3.94, 23.94], [2.8, 1.19, 23.48], [2.34, 3.03, 22.52], [4.11, 2.78, 21.46], [1.63, 1.9, 20.78], [1.77, 12.8, 19.84], [3.42, 4.04, 19.19], [3.09, 12.26, 31.03], [4.02, 11.19, 29.74], [5.4, 2.04, 28.9], [4.92, 12.23, 28.5], [4.52, 1.04, 27.36], [6.28, 0.91, 26.39], [3.62, 12.87, 26.05], [4.0, 11.17, 24.98], [5.44, 2.07, 23.98], [4.86, 12.15, 23.5], [4.57, 1.1, 22.49], [6.39, 1.07, 21.63], [3.63, 0.41, 20.76], [4.32, 11.62, 21.4], [5.2, 1.7, 19.16], [6.28, 3.05, 31.03], [7.21, 1.98, 29.74], [1.15, 5.72, 28.9], [0.67, 3.02, 28.5], [0.27, 4.72, 27.36], [2.03, 4.6, 26.39], [6.81, 3.67, 26.05], [7.19, 1.97, 24.98], [1.22, 5.75, 23.96], [0.64, 2.94, 23.56], [0.46, 4.65, 22.57], [2.16, 4.72, 21.46], [7.16, 3.79, 20.8], [7.14, 1.95, 19.93], [1.23, 5.69, 19.23], [2.03, 6.74, 31.03], [2.96, 5.67, 29.74], [4.34, 9.4, 28.9], [3.86, 6.7, 28.5], [3.46, 8.4, 27.36], [5.22, 8.28, 26.39], [2.56, 7.35, 26.05], [2.94, 5.65, 24.98], [4.35, 9.45, 24.05], [3.86, 6.62, 23.63], [3.62, 8.34, 22.69], [5.31, 8.44, 21.69], [2.66, 7.48, 21.26], [3.03, 5.88, 20.11], [4.08, 8.78, 19.46], [4.15, 4.9, 31.03], [5.09, 3.83, 29.74], [6.46, 7.56, 28.9], [5.98, 4.86, 28.5], [5.59, 6.56, 27.36], [7.34, 6.44, 26.39], [4.68, 5.51, 26.05], [5.07, 3.81, 24.98], [6.5, 7.59, 23.98], [6.03, 4.85, 23.47], [5.53, 6.66, 22.56], [7.33, 6.37, 21.66], [4.84, 5.56, 20.99], [5.29, 3.76, 19.99], [6.48, 7.84, 19.41], [7.34, 8.58, 31.03], [0.83, 7.51, 29.74], [2.21, 11.24, 28.9], [1.73, 8.55, 28.5], [1.34, 10.24, 27.36], [3.09, 10.12, 26.39], [0.43, 9.19, 26.05], [0.81, 7.49, 24.98], [2.21, 11.3, 23.98], [1.72, 8.59, 23.54], [1.2, 10.37, 22.57], [3.08, 10.13, 21.73], [0.42, 9.28, 20.97], [0.96, 7.33, 20.33], [1.4, 10.88, 19.21], [5.22, 10.42, 31.03], [6.15, 9.35, 29.74], [0.08, 0.2, 28.9], [7.05, 10.39, 28.5], [6.65, 12.08, 27.36], [0.97, 11.96, 26.39], [5.75, 11.03, 26.05], [6.13, 9.33, 24.98], [0.11, 0.23, 24.01], [6.94, 10.35, 23.55], [6.78, 12.11, 22.53], [1.11, 12.08, 21.58], [6.12, 11.5, 20.69], [5.75, 9.59, 20.19], [7.42, 0.13, 18.61]], "relaxed_positions_A": [[4.63, 4.87, 7.47], [1.91, 6.45, 7.47], [0.91, 1.57, 7.47], [5.99, 2.51, 7.37], [6.62, 6.44, 7.37], [2.27, 3.94, 7.37], [7.44, 4.3, 8.43], [3.72, 2.15, 8.43], [6.52, 1.6, 9.89], [5.57, 6.44, 9.89], [2.8, 4.84, 9.89], [5.19, 3.9, 9.85], [4.51, 0.0, 9.85], [1.47, 2.54, 9.85], [3.72, 2.15, 11.12], [7.44, 4.29, 11.12], [4.65, 4.83, 12.4], [1.86, 6.44, 12.4], [0.93, 1.61, 12.4], [5.98, 2.53, 12.4], [6.64, 6.44, 12.4], [2.26, 3.92, 12.4], [7.43, 4.29, 13.65], [3.72, 2.13, 13.7], [6.55, 1.59, 14.98], [5.55, 6.43, 14.89], [2.8, 4.85, 14.92], [5.17, 3.88, 15.0], [4.56, -0.0, 14.98], [1.49, 2.55, 15.03], [3.77, 2.07, 16.32], [7.42, 4.36, 16.14], [4.54, 4.74, 17.68], [1.83, 6.41, 17.52], [0.87, 1.5, 17.49], [6.02, 2.69, 17.45], [6.54, 6.39, 17.4], [2.15, 3.75, 17.2], [0.1, 4.22, 18.88], [3.3, 1.88, 19.64], [0.91, 11.32, 7.47], [5.63, 0.0, 7.47], [4.63, 8.02, 7.47], [2.27, 8.95, 7.37], [2.9, 0.0, 7.37], [5.99, 10.38, 7.37], [3.72, 10.74, 8.43], [0.0, 8.59, 8.43], [2.8, 8.04, 9.89], [1.85, 12.89, 9.89], [6.52, 11.29, 9.89], [1.47, 10.34, 9.85], [0.79, 6.44, 9.85], [5.19, 8.99, 9.85], [7.44, 8.59, 11.12], [3.72, 10.74, 11.12], [0.93, 11.28, 12.4], [5.58, 12.89, 12.4], [4.65, 8.05, 12.4], [2.26, 8.97, 12.4], [2.92, 12.89, 12.4], [5.98, 10.36, 12.4], [3.72, 10.75, 13.69], [7.43, 8.6, 13.68], [2.79, 8.01, 14.83], [1.89, 0.01, 14.97], [6.53, 11.27, 14.99], [1.48, 10.34, 15.02], [0.77, 6.45, 14.92], [5.16, 8.97, 14.94], [7.35, 8.55, 16.25], [3.77, 10.77, 16.27], [0.91, 11.46, 17.46], [5.67, 0.11, 17.73], [4.51, 7.97, 17.55], [2.23, 8.95, 17.09], [3.03, -0.0, 17.62], [5.97, 10.35, 17.59], [3.46, 10.43, 18.91], [0.55, 9.14, 18.97], [1.09, 1.06, 31.14], [2.02, -0.01, 29.85], [3.4, 3.72, 29.01], [2.92, 1.03, 28.61], [2.52, 2.72, 27.47], [4.28, 2.6, 26.49], [1.62, 1.67, 26.15], [2.0, -0.03, 25.09], [3.4, 3.77, 24.05], [2.93, 1.03, 23.62], [2.44, 2.88, 22.61], [4.18, 2.59, 21.56], [1.69, 1.78, 20.87], [1.8, 12.73, 19.87], [3.48, 3.88, 19.32], [3.22, 12.1, 31.14], [4.15, 11.03, 29.85], [5.52, 1.88, 29.01], [5.05, 12.07, 28.61], [4.65, 0.88, 27.47], [6.41, 0.76, 26.49], [3.74, 12.72, 26.15], [4.13, 11.02, 25.09], [5.54, 1.92, 24.07], [4.98, 12.06, 23.67], [4.69, 0.93, 22.6], [6.48, 0.85, 21.72], [3.63, 0.2, 20.96], [4.41, 11.43, 21.44], [5.26, 1.53, 19.39], [6.4, 2.9, 31.14], [7.34, 1.83, 29.85], [1.27, 5.56, 29.01], [0.79, 2.87, 28.61], [0.4, 4.56, 27.47], [2.16, 4.44, 26.49], [6.93, 3.51, 26.15], [7.32, 1.81, 25.09], [1.32, 5.57, 24.08], [0.75, 2.78, 23.67], [0.58, 4.49, 22.65], [2.28, 4.6, 21.6], [7.25, 3.7, 20.88], [7.22, 1.87, 19.94], [1.31, 5.64, 19.28], [2.15, 6.58, 31.14], [3.09, 5.51, 29.85], [4.46, 9.25, 29.01], [3.98, 6.55, 28.61], [3.59, 8.25, 27.47], [5.34, 8.12, 26.49], [2.68, 7.19, 26.15], [3.06, 5.5, 25.09], [4.49, 9.27, 24.18], [3.98, 6.47, 23.74], [3.77, 8.17, 22.79], [5.45, 8.28, 21.76], [2.89, 7.32, 21.32], [3.13, 5.75, 20.15], [4.21, 8.66, 19.32], [4.28, 4.74, 31.14], [5.21, 3.67, 29.85], [6.59, 7.41, 29.01], [6.11, 4.71, 28.61], [5.71, 6.41, 27.47], [7.47, 6.28, 26.49], [4.81, 5.35, 26.15], [5.19, 3.66, 25.09], [6.6, 7.45, 24.1], [6.15, 4.69, 23.58], [5.65, 6.5, 22.66], [7.47, 6.26, 21.79], [4.93, 5.45, 21.07], [5.38, 3.69, 20.05], [6.77, 7.65, 19.61], [7.47, 8.42, 31.14], [0.96, 7.35, 29.85], [2.34, 11.09, 29.01], [1.86, 8.39, 28.61], [1.46, 10.09, 27.47], [3.22, 9.96, 26.49], [0.56, 9.03, 26.15], [0.94, 7.34, 25.09], [2.31, 11.11, 24.1], [1.85, 8.41, 23.64], [1.33, 10.22, 22.66], [3.24, 10.0, 21.91], [0.65, 9.13, 21.11], [1.14, 7.2, 20.5], [1.55, 10.78, 19.26], [5.34, 10.26, 31.14], [6.27, 9.19, 29.85], [0.21, 0.04, 29.01], [7.17, 10.23, 28.61], [6.77, 11.93, 27.47], [1.09, 11.8, 26.49], [5.87, 10.88, 26.15], [6.25, 9.18, 25.09], [0.25, 0.05, 24.13], [7.08, 10.19, 23.66], [6.9, 11.97, 22.65], [1.22, 11.94, 21.68], [6.22, 11.02, 21.01], [5.86, 9.32, 20.17], [7.43, 0.01, 18.72]], "largest_force_eV_per_A": 0.053}, "notes_on_the_results": {"warnings": ["The joined cell has rearranged, moving an atom of Mo in MoO₂ by 1.3 Å, and another search could end elsewhere.", "The crystals have begun to react or mix, and the values include that. These atoms have lost at least half of their shortest bonds to their own crystal, and are bonded to the other: 2 O of MoO₂ (from Mo to Ti)."]}, "run_times": ["structure search with the learned potential PET-MAD and D3 (185 atoms): 845 s on 16 vCPUs (AMD EPYC).", "r²SCAN+rVV10 relaxation of a slab in our DFT code, 8 runs (80 to 185 atoms): 90 to 1,315 s each on 16 vCPUs (AMD EPYC, Intel Xeon).", "r²SCAN+rVV10 single point of a slab in our DFT code, 3 runs (185 atoms): 206 to 330 s each on 60 vCPUs (Intel Xeon).", "r²SCAN+rVV10 single point of a slab in our DFT code, 4 runs (80 to 105 atoms): 108 to 150 s each on 16 vCPUs (AMD EPYC, Intel Xeon)."]}